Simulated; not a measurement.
{"formula": "LaOs4Sb12", "space_group": "Im-3", "property": "the elastic constants, and the bulk, shear and Young's moduli, in HSE06+D3", "method": {"name": "small strains in HSE06, starting from the crystal as relaxed in HSE06+D3", "program": "dft", "run_in": "HSE06+D3", "by_quantity": ["elastic constant C₁₁, elastic constant C₁₂, elastic constant C₁₃, elastic constant C₃₃, elastic constant C₄₄, elastic constant C₆₆, isotropic Poisson's ratio, isotropic shear modulus, isotropic Young's modulus: HSE06+D3; perhaps far from converged in the k-mesh"], "in_general": "The crystal is relaxed in HSE06, with D3 dispersion if its ground state is in HSE06+D3 or has layers, chains or molecules, and strained slightly along each independent direction, in its magnetic order. Each cell's atoms are relaxed on a coarse k-mesh, and r²SCAN's change of stress on a fine one corrects for that, except in magnetic, correlated or nearly gapless insulators. The moduli are Hill's means at 0 K. The DFT code relaxes the crystal and each strained cell's atoms, and gives the stresses. Our own scripts combine them and fit the constants.", "caveats": ["A hybrid's shear constants of a metal may be far from converged on this k-mesh, and any instability may be the mesh's. In one test in PBE0, C₁₁ − C₁₂ ran from −29 to +86 GPa over five meshes.", "Those differ slightly, which adds to the error of any difference between the runs, and can by itself fail a check."]}, "caution": "Some of these results are doubtful; see the notes after them.", "structure": {"cell": {"a": 9.18}, "sites": [["La", "2a", 0, 0, 0], ["Os", "8c", 0.25, 0.25, 0.25], ["Sb", "24g", 0, 0.1562, 0.3414]], "relaxed_in": "HSE06+D3", "starting_structure": "a calculated one from the Materials Project"}, "values": {"bulk_modulus_in_HSE06+D3_in_GPa": 133, "shear_modulus_in_HSE06+D3_in_GPa": 69, "Young's_modulus_in_HSE06+D3_in_GPa": 177}, "notes_on_the_results": {"notes": ["The DFT code strained the relaxed crystal in HSE06+D3. Its largest moment is 0.09 μB. Its stresses are corrected for a coarse k-mesh by runs of r²SCAN+rVV10. r²SCAN has next to no gap there, so that correction is rough. In our tests on six metals, a third fewer k-points along each axis of the coarse mesh moved the bulk modulus by up to 1% and the shear modulus by up to 17%. None of the six had moments, and a magnet's moduli may move more.", "Elastic constants in GPa (atoms relaxed under strains of about 2%): C₁₁ = 268, C₁₂ = 64.6, C₄₄ = 53.3.", "A polycrystal, by Hill's mean: bulk modulus 133 GPa, shear modulus 69.3 GPa, Young's modulus 177 GPa, Poisson's ratio 0.28.", "Held at HSE06+D3's lattice and not its own, and with its atoms relaxed, r²SCAN+rVV10 gives a bulk modulus of 145 GPa and a shear modulus of 67.9 GPa."], "on_the_method": {"caveats": ["The DFT code strained the relaxed crystal in HSE06+D3. Its largest moment is 0.09 μB. Its stresses are corrected for a coarse k-mesh by runs of r²SCAN+rVV10.", "r²SCAN has next to no gap there, so that correction is rough. In our tests on six metals, a third fewer k-points along each axis of the coarse mesh moved the bulk modulus by up to 1% and the shear modulus by up to 17%."]}}, "run_times": {"this_calculation": ["r²SCAN+rVV10 relaxation in a fixed cell for the elastic constants, 6 runs (17 atoms, 8×8×8 k-mesh, spin-polarised): from 85 s (4 steps) to 15 min (5 steps) on 16 vCPUs, summing to 43 min.", "HSE06+D3 relaxation in a fixed cell for the elastic constants, 6 runs (17 atoms, 3×3×3 k-mesh, spin-polarised): from 3.0 min (3 steps) to 36 min (4 steps) on 16 vCPUs, summing to 1.8 h.", "r²SCAN+rVV10 single point for the elastic constants, 3 runs (17 atoms, 3×3×3 k-mesh): 6 to 9 s each on 4 vCPUs (AMD EPYC), summing to 24 s.", "r²SCAN+rVV10 single point for the elastic constants, 3 runs (17 atoms, 8×8×8 k-mesh): 20 to 75 s each on 16 vCPUs, summing to 2.3 min.", "Together these used 40 vCPU-hours."]}}